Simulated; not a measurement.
{"formula": "Rb3CeBi3S8", "space_group": "R-3m", "property": "refractive index and optical absorption", "method": {"name": "r²SCAN+rVV10 by independent particles, moved to HSE06's gap, without excitons, local fields, phonons or spin–orbit coupling", "program": "dft", "known_error": "In our tests on 54 crystals with direct gaps over 1.2 eV, it missed the refractive index measured below the gap by 3% on average, while Abbe numbers were about a quarter too high, and absorption near the edge was often only half the measured."}, "notes": ["If p, d or f levels of Bi form a band edge, spin–orbit coupling mixes them, which can brighten a weak or forbidden transition, though not one that parity forbids, and can shrink the spread between polarisations. r²SCAN+rVV10 misplaces the f levels of Ce, so the transitions from or to them are unreliable.", "The onsets share the error of HSE06's gap. In our three tests on gaps that end in an empty f level, HSE06 without spin–orbit coupling lay 0 to 1.1 eV above the measured optical gap.", "Coordinates of k are in the reciprocal axes of the conventional cell.", "The remaining notes are on the crystal's structure and ground state.", "r²SCAN leaves the 4f electron of trivalent Ce at the Fermi level, which can make an insulator a metal. A partly filled 4f shell has several states in r²SCAN, and a calculation can end in one that is up to 0.1 eV per atom above the lowest."], "caution": "Some of these results are doubtful; see the notes after them.", "values": {"refractive_index_at_long_wavelengths": 2.47, "electronic_permittivity": 6.11, "refractive_index_at_589_nm": 2.67, "refractive_index_at_589_nm_by_polarisation": {"across c": 2.79, "along c": 2.42}, "birefringence_at_long_wavelengths": 0.258, "birefringence_at_589_nm": 0.367, "abbe_number": null, "onset_of_direct_absorption_at_1_per_μm_eV": 2.48, "onset_above_band_gap_eV": 0.32, "onset_of_direct_absorption_at_10_per_μm_eV": 3.19, "direct_absorption_at_589_nm_per_μm": 0, "efficiency_of_an_ideal_solar_cell_0.5_μm_thick_by_direct_absorption_percent": 11.9}, "structure": {"cell": {"a": 8.178, "c": 23.307}, "sites": [["Rb", "9d", 0.5, 0, 0.5], ["Ce", "3a", 0, 0, 0], ["Bi", "9e", 0.5, 0, 0], ["S", "6c", 0, 0, 0.2659], ["S", "18h", 0.1618, 0.8382, 0.0646]], "relaxed_in": "r²SCAN+rVV10", "starting_structure": "a calculated one from the Alexandria database"}, "ground_state": {"method": "r²SCAN+rVV10", "program": "dft", "energy_above_hull_meV_per_atom": 18, "magnetic_order": "none"}, "notes_on_the_results": {"notes": ["Every transition is moved up by 1.01 eV, which makes the least direct gap 2.19 eV, as in HSE06. The band gap in HSE06 is 2.16 eV, and without phonons nothing is absorbed between the two.", "The transition across r²SCAN+rVV10's least direct gap, at the zone-boundary point k = (0.5, 0, 0.5), is forbidden or nearly so: its Kane energy 2|p|²/m is under 0.01 eV. The first transition at that point whose mean Kane energy is 1 eV or more lies 1.58 eV higher.", "Some polarisation reaches 1 per μm at 2.46 eV, and at 3.15 eV all of them do, a spread of 0.69 eV. By axis, it is first reached at 2.46 eV across c and 3.15 eV along c.", "Up to 9 eV, the mean ε₂, smoothed by 0.1 eV, has peaks of 2.0 at 3.4 eV, 14 at 5.0 eV, 12 at 5.7 eV and 3.0 at 8.4 eV.", "The mean index rises by 0.2304 from 656 to 486 nm, for an Abbe number of 7.3, which doesn't count, since the crystal absorbs at or near those wavelengths.", "Sunlight (AM1.5G) offers 11.4 mA/cm² above the band gap of 2.16 eV, of which a film 500 nm thick on a mirror, with no reflection at its front, absorbs 7.0. With only the radiative loss of a perfect absorber with that gap, a film's efficiency would be 11.9%.", "Spin–orbit coupling, which is left out, narrows the least direct gap by 0.14 eV, and may move the onsets by as much. The absorption at 589 nm could then be much stronger.", "The remaining notes are on the crystal's structure and ground state.", "Spin–orbit coupling narrows the gap in r²SCAN+rVV10 little, if at all. In our tests on such compounds of Pb, Bi or Po, that gap was typically 20 to 30% narrower than HSE06's, which may itself be too wide.", "Its Ce comes out tetravalent, with no moment, which is doubtful in a compound without N, O, F or Cl: in our tests Ce was trivalent in all 30 such compounds that had a gap and a measured structure, though most of their formulas ask for that. So the real crystal, if it exists, may have moments on Ce, and then a narrower gap or none, whatever the method's usual error."]}, "run_times": {"this_property": ["HSE06 single point with band energies (15 atoms, 50 k-points, bands at 2 k-points): 3.5 min on 16 vCPUs (Intel Xeon).", "r²SCAN+rVV10 single point with independent-particle optics (15 atoms, 50 k-points, 157 bands, k·p interpolation between the k-points): 1.9 min on 4 vCPUs (Intel Xeon).", "r²SCAN+rVV10 single point with independent-particle optics (15 atoms, 50 k-points, 1 k-point for the optics, 36 empty bands): 93 s on 4 vCPUs (Intel Xeon).", "Together these used 70 vCPU-minutes."]}}